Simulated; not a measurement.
{"formula": "Eu3(BO3)2F3", "space_group": "C2/c", "property": "band gap", "method": {"name": "HSE06, without phonons or spin–orbit coupling", "program": "dft", "known_error": "We have no test on trivalent europium, whose empty 4f level may set the gap, and in our tests on three chalcogenides of divalent europium, whose gaps start from 4f levels, HSE06 was 1 to 1.5 eV narrower than the measured gap."}, "notes": ["The least direct gap is taken within one spin.", "HSE06's band edges were sought on its k-mesh, at points where the ground state's bands lie at or near their edges, and where its own levels pointed to a narrower gap. So a place that symmetry doesn't fix is usually taken from those bands, and is only rough.", "HSE06 with spin–orbit coupling isn't set up here for magnets.", "Spin–orbit coupling, which is left out, splits a partly filled f shell, and may change this gap markedly.", "Coordinates of k are in the reciprocal axes of the conventional cell.", "The remaining notes are on the crystal's structure and ground state.", "r²SCAN puts Eu's filled 4f levels too high, which narrows the gap of a compound of divalent Eu or closes it, and its volume can be 5% too small. It also binds trivalent Eu too weakly, by about 0.6 eV for each Eu atom beyond its usual error, in our test against measurement.", "r²SCAN can choose the wrong magnetic order, or give one to a crystal that really has none."], "caution": "The crystal's structure or ground state is in some doubt; see the notes after the results.", "structure": {"cell": {"a": 12.878, "b": 6.278, "c": 8.272, "beta": 97.67}, "sites": [["Eu", "4e", 0, 0.1048, 0.25], ["Eu", "8f", 0.1744, 0.3941, 0.68], ["B", "8f", 0.1797, 0.0944, 0.0222], ["O", "8f", 0.1507, 0.2264, 0.1408], ["O", "8f", 0.146, 0.1123, 0.859], ["O", "8f", 0.2416, 0.4478, 0.4274], ["F", "4e", 0, 0.4813, 0.25], ["F", "8f", 0.0524, 0.1799, 0.5338]], "relaxed_in": "r²SCAN", "starting_structure": "a calculated one from the Materials Project"}, "values": {"band_gap_eV": 2.88, "gap_type": "indirect, but nearly direct", "valence_top_at": "zone-boundary point k = (1, 0, 0)", "conduction_bottom_at": "Γ", "least_direct_gap_eV": 2.9, "least_direct_gap_at": "near k = (0.45, 0.01, −0.14)", "band_gap_with_spin_orbit_eV": null}, "ground_state": {"method": "r²SCAN", "program": "dft", "energy_above_hull_meV_per_atom": 31, "band_gap_eV": 0.22, "magnetic_order": "ferromagnetic"}, "notes_on_the_results": {"notes": ["Both edges belong to the majority spin.", "The remaining notes are on the crystal's structure and ground state.", "Its Eu has a moment of about 6 μB, which marks it as trivalent, or nearly so. The real trivalent ion has no moment in its ground state, since its orbital moment, which is left out here, cancels its spin. r²SCAN also puts its one empty majority-spin 4f level at or just above the Fermi level, which closes any real gap or makes it far too narrow."]}, "run_times": {"this_property": ["HSE06 single point with band energies (28 atoms, 30 k-points, bands at 9 k-points, spin-polarised): 2.6 min on 16 vCPUs (Intel Xeon)."]}}